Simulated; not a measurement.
{"title": "Diffusion of Cd through NbB₂, by Nb vacancies", "series": ["Cd in conducting borides, oxides and phosphides, on a metal's site", "Guests in NbB₂, on the Nb site"], "method": "Plane-wave PAW DFT in our DFT code, in a neutral periodic cell of the ideal crystal, of fixed size, at 0 K, with no zero-point energy or spin–orbit coupling. The learned potential PET-OMat-S 1.0 proposed starting structures, and gives none of the values. r²SCAN relaxed them with quicker settings: a 2×2×2 k-mesh, a smearing of 0.2 eV, coarser grids, larger cores for a host's late metals, and plane waves that fade out around 390 eV. r²SCAN's energies are single points at those structures, on a 6×6×5 mesh (interpolated from a coarser one) with that cutoff at 390 eV and a search for lower electronic and magnetic states, and are extrapolated from a smearing of 0.1 eV to none. PBEsol, RPBE and optB86b-vdW gave single points on the coarse mesh, with spin only where r²SCAN has moments and with those structures stretched to each one's own lattice, and take r²SCAN's correction for the mesh.", "search": "The potential found 14 forms and tried 98 paths between them. r²SCAN then made 26 relaxations, screened the saddles that could matter by single points, and made 16 climbing-image elastic bands, from bent starts. No saddle's vibrations were calculated. The search allows one vacancy, within 5.6 Å of the guest, and at most one host atom on a wrong site, so it leaves out clusters of vacancies. This is diffusion through the perfect lattice, while in a real film grain boundaries are often much faster.", "definitions": "The migration barrier is the highest saddle of the lowest path found on which the guest can travel without end, over the defect's lowest form. The pair has to travel as a whole, so the vacancy must also get round the guest, or leave it and come back. A binding energy is positive where the two attract. The activation energies are the highest saddle over the lone guest on its site, with and without the cost of making the vacancy, and hold at low temperature while few guests are paired. But where a vacancy costs less than the binding energy, most guests on these sites are paired in equilibrium, so the one with equilibrium vacancies counts from the pair, and equals the migration barrier. Clusters aren't allowed for. A guest that prefers another sort of site has to pay that difference too. A removed host atom joins its own pure element (body-centred cubic Nb; α-rhombohedral B), so energies for different sites aren't for one equilibrium. A relaxation volume is by how much the defect would swell the crystal at a fixed shape (which the bulk modulus also assumes), and directions are on the conventional cell's three axes.", "known_errors": "Against measurements, the main method's activation energies with equilibrium vacancies, taken at a pure element's chemical potential or midway between the two and not at these records' narrower limits, were 51% off on average (2.25 eV, and at worst 101% too high, for Mo in MoSi₂) for 10 cases in TiC, ZrC, NbC, NiAl, MoSi₂, TiSi₂, CoSi₂ and TiN, and 9 were too high. That misses our mark for the values. The other functionals erred alike. The cell's size and the search's limits explain a part. The rest, which wasn't tested, is probably that real samples are off stoichiometry, and diffuse by clusters of defects or along boundaries. So diffusion in a real film may be many decades faster. The barrier wasn't checked apart from the other terms. In tests, a final mesh 1.6 times as dense moved 9 barriers by 0.01 eV on average (0.4% of their size, and 0.03 eV at most), and 21 vacancies' formation energies by 0.03 eV on average (1.4% of their size, and 0.13 eV at most). Cells of twice the size moved 14 barriers by 0.09 eV on average (3.0% of their size, and 0.39 eV at most), and 12 vacancies' formation energies by 0.07 eV on average (2.3% of their size, and 0.29 eV at most). VASP in our DFT code's place moved 7 barriers by 0.01 eV on average (0.3% of their size, and 0.02 eV at most), and 4 vacancies' formation energies by 0.01 eV on average (0.3% of their size, and 0.02 eV at most). The search can miss a lower path or form. Of 53 routes that a test searched again, twice as hard and with other potentials, 4 ended with a saddle or a resting form over 0.1 eV lower, and 2 with one that much higher, by up to 23% of the barrier. Binding energies are less sure in proportion. The denser mesh moved 7 of them by 0.03 eV on average (9% of their size, and 0.06 eV at most), and the larger cells moved 10 by 0.04 eV (10%, and 0.14 eV at most).", "host": {"name": "NbB₂", "structure": "AlB₂ type", "space_group": "P6/mmm (191)", "r²SCAN lattice constants, Å": [3.102, 3.102, 3.324], "r²SCAN bulk modulus, GPa": 297, "supercell": "192 sites, at least 12.41 Å from their images", "formation energy, eV per atom": {"r²SCAN": -0.75, "PBEsol": -0.79, "RPBE": -0.71, "optB86b-vdW": -0.74}, "r²SCAN mean Bader charges, e": {"Nb": 1.42, "B": -0.71}}, "values": {"migration barrier, eV": {"r²SCAN": 5.79, "PBEsol": 6.09, "RPBE": 5.68, "optB86b-vdW": 5.77}, "vacancy's formation energy, eV": {"against pure Nb": {"r²SCAN": 1.35, "PBEsol": 1.87, "RPBE": 1.36, "optB86b-vdW": 1.57}}, "binding energy of the lowest pair, eV": {"r²SCAN": 0.07, "PBEsol": 0.06, "RPBE": 0.06, "optB86b-vdW": 0.06}, "activation energy at a fixed concentration of vacancies, eV": {"r²SCAN": 5.72, "PBEsol": 6.03, "RPBE": 5.62, "optB86b-vdW": 5.71}, "r²SCAN binding energy of a pair 5.37 Å apart, eV": 0.07, "the path's highest hop that moves the guest": {"in which": "the guest moves 2.43 Å", "its top over the lowest pair, eV": {"r²SCAN": 0.68, "PBEsol": 0.75, "RPBE": 0.7, "optB86b-vdW": 0.7}}, "directions": "That barrier is for travel within the (0 0 1) plane or any equivalent. A vacancy that goes further than 5.6 Å from the guest wasn't tried, and might open more directions at that barrier.", "migration barrier in all three dimensions (an upper bound), eV": {"r²SCAN": 8.14, "PBEsol": 8.52, "RPBE": 7.84, "optB86b-vdW": 8.17}, "agreement": "r²SCAN, PBEsol, RPBE and optB86b-vdW put the migration barrier from 5.68 to 6.09 eV, a spread of 7% of r²SCAN's value."}, "rates": {"about": "Each is log₁₀ of a rate in s⁻¹, as ν exp(−E/kT) with that functional's energy. ν is 5.6 THz, the frequency in a sine-shaped well of the limiting hop's r²SCAN height, length and mass. That leaves out the entropy and the number of equivalent hops, which can add two or more decades, and an error of 0.1 eV is 0.75 decades at 400 °C.", "one pair's passages over the highest saddle": {"100 °C": {"r²SCAN": -65.4, "PBEsol": -69.5, "RPBE": -64.0, "optB86b-vdW": -65.2}, "400 °C": {"r²SCAN": -30.6, "PBEsol": -32.9, "RPBE": -29.8, "optB86b-vdW": -30.5}, "800 °C": {"r²SCAN": -14.4, "PBEsol": -15.9, "RPBE": -13.9, "optB86b-vdW": -14.4}}}, "the lowest form, in r²SCAN": {"form": "The guest is on a site of Nb, 0.01 Å from its centre. Empty site: Nb (5.4 Å from the guest).", "guest's nearest atoms' distances, Å": {"B": [2.48, 2.48, 2.49, 2.49, 2.49, 2.49, 2.49, 2.49, 2.49, 2.49, 2.49, 2.49], "Nb": [3.1, 3.1, 3.1, 3.11, 3.12, 3.12]}, "guest's Bader charge, e": 0.86, "guest's Bader volume, Å³": 11.8, "guest's moment, μB": 0.0, "relaxation volume, Å³": -0.4, "atoms around the guest (x y z from it, Å)": "B 1.56 -0.89 1.72; B 1.56 -0.89 -1.72; B -1.56 -0.89 -1.72; B -1.56 -0.89 1.72; B 0.00 -1.81 1.71; B 0.00 -1.81 -1.71; B 1.56 0.91 1.71; B 1.56 0.91 -1.71; B -1.56 0.91 1.71; B -1.56 0.91 -1.71; B 0.00 1.81 1.71; B 0.00 1.81 -1.71; Nb 1.54 -2.69 0.00; Nb -1.55 -2.69 0.00; Nb 3.10 0.01 0.00; Nb -3.11 0.01 0.00; Nb 1.56 2.70 0.00; Nb -1.56 2.70 0.00; Nb 0.00 0.00 3.39; Nb 0.00 0.00 -3.39"}, "the highest saddle, in r²SCAN": {"on a hop in which": "an atom of Nb moves 3.1 Å", "that atom's nearest atoms' distances, Å": {"B": [2.11, 2.11, 2.23, 2.23, 2.66, 2.66, 2.66, 2.66], "Cd": [2.65]}, "guest's nearest atoms' distances, Å": {"B": [2.34, 2.34, 2.41, 2.41, 2.41, 2.41, 2.59, 2.59, 2.59, 2.59, 2.9, 2.9], "Nb": [2.65, 2.91, 2.91]}, "guest's Bader charge, e": 0.62, "guest's Bader volume, Å³": 12.2, "guest's moment, μB": 0.04, "relaxation volume, Å³": 6.7, "atoms around the guest (x y z from it, Å)": "B 0.00 1.53 -1.77; B 0.00 1.53 1.77; B 1.56 0.59 -1.75; B -1.56 0.59 -1.75; B -1.55 0.59 1.75; B 1.55 0.59 1.75; B -1.51 -1.25 -1.68; B 1.51 -1.25 -1.68; B 1.51 -1.25 1.69; B -1.51 -1.25 1.69; Nb 0.00 -2.65 0.00; B 0.00 -2.07 -2.03; B 0.00 -2.07 2.03; Nb 1.58 2.44 0.00; Nb -1.58 2.44 0.00; Nb 3.05 -0.34 0.00; Nb -3.05 -0.34 0.00; Nb 0.00 -0.27 -3.45; Nb 0.00 -0.27 3.45"}, "path": {"about": "Energies here are r²SCAN's with the quicker settings, over form A, which is the lowest with the final ones. These hops can be repeated without end, and each round advances the guest by 1.55 Å along [1 1 0] on average.", "forms": {"A": {"energy, eV": 0.0, "form": "The guest is on a site of Nb, 0.01 Å from its centre. Empty site: Nb (5.4 Å from the guest)."}, "B": {"energy, eV": 0.04, "form": "The guest is on a site of Nb, 0.34 Å from its centre. Empty site: Nb (2.8 Å from the guest)."}}, "hops": [{"from": "B", "to": "B", "in which": "an atom of Nb moves 3.1 Å", "top, eV": 5.78}, {"from": "B", "to": "B", "in which": "the guest moves 2.43 Å", "top, eV": 0.66}]}, "notes_on_the_results": {"doubts": ["In r²SCAN this ideal crystal would gain by forming vacancies at any chemical potentials, so a real one probably differs from it, and nothing is given for an equilibrium."]}, "run_times": ["r²SCAN relaxation of the perfect supercell, in our DFT code (192 atoms): 84 s on 16 vCPUs (AMD EPYC).", "r²SCAN single points at the full cutoff, on the fine mesh with a search for lower electronic states, and on the coarse mesh, in our DFT code, 2 runs (191 to 192 atoms): 730 to 821 s each on 16 vCPUs (AMD EPYC).", "single points in PBEsol, RPBE, optB86b-vdW, in our DFT code, 2 runs (191 to 192 atoms): 158 to 238 s each on 8 vCPUs (AMD EPYC).", "relaxations of a reference crystal or molecule in each functional, in our DFT code, 8 runs (1 to 36 atoms): 5 to 49 s each on 8 vCPUs (AMD EPYC, AMD EPYC 9755, Intel Xeon 6975P-C).", "a search for forms and paths with the learned potential PET-OMat-S 1.0, which only proposes structures (191 atoms): 2,331 s on 8 vCPUs (AMD EPYC).", "a stretch of the search for the lowest path, which is many r²SCAN relaxations and elastic bands, in our DFT code (191 atoms): 521 s on one H100.", "r²SCAN single points at the full cutoff, on the fine mesh with a search for lower electronic states, and on the coarse mesh, in our DFT code, 6 runs (191 to 192 atoms): 32 to 42 s each on one H100.", "single points in PBEsol, RPBE, optB86b-vdW, in our DFT code, 2 runs (191 to 192 atoms): 10 to 51 s each on one H100.", "a search for single sites' forms with the learned potential PET-OMat-S 1.0, which only proposes structures, 2 runs (191 to 192 atoms): 99 to 722 s each on 4 vCPUs (AMD EPYC).", "r²SCAN relaxations of one site, in our DFT code, 2 runs (191 to 192 atoms): 99 to 136 s each on 8 vCPUs (AMD EPYC, AMD EPYC 9755)."]}